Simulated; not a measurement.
{"formula": "SrAuScSe3", "space_group": "Pnma", "property": "relaxed structure and formation energy", "method": {"name": "r²SCAN", "program": "dft", "known_error": "On compounds other than oxides and halides in our tests, it missed measured formation enthalpies by 0.06 eV per atom and volumes by 1.6% on average. Its competing phases and elements may have used any of our builds. Put on one zero, their energies agreed within 0.13 meV per atom in nine of ten, but about one magnetic run in fifty ended in another state."}, "notes": ["The values with spin–orbit coupling rest on a further run, with no atom moved. All the others leave it out.", "The hull is built from a list of measured and predicted phases of these elements, in the same method. Most of those were relaxed by a learned potential and then loosely by DFT, which in a few left the potential's cell as it was.", "In our tests the cohesive energies of 22 transition metals missed by 0.4 eV per atom on average, and a compound carries its elements' errors in proportion.", "A label such as Se1 counts that element's sites, in the structure's order.", "Our list of phases has no other structure of this formula, so none was compared."], "caution": "Some of these results are doubtful; see the notes after them.", "structure": {"cell": {"a": 13.612, "b": 4.033, "c": 10.545}, "sites": [["Sr", "4c", 0.2278, 0.25, 0.0545], ["Au", "4c", 0.5058, 0.25, 0.5972], ["Sc", "4c", 0.0102, 0.25, 0.3302], ["Se", "4c", 0.0994, 0.25, 0.5609], ["Se", "4c", 0.3606, 0.25, 0.758], ["Se", "4c", 0.3731, 0.25, 0.36]], "relaxed_in": "r²SCAN", "before_relaxation": {"source": "a calculated one from the Open Quantum Materials Database", "space_group": "Pnma", "cell": {"a": 13.506, "b": 4.02, "c": 10.569}, "sites": [["Sr", "4c", 0.2265, 0.25, 0.0547], ["Au", "4c", 0.4985, 0.25, 0.5989], ["Sc", "4c", 0.0118, 0.25, 0.3304], ["Se", "4c", 0.0995, 0.25, 0.5625], ["Se", "4c", 0.3546, 0.25, 0.7636], ["Se", "4c", 0.3741, 0.25, 0.3602]]}}, "values": {"formation_energy_eV_per_atom": -1.581, "energy_above_hull_meV_per_atom": 65, "cohesive_energy_eV_per_atom": 4.39, "band_gap_eV": 0.62, "gap_is_direct": true, "least_direct_gap_eV": 0.62, "density_g_per_cm3": 6.5, "volume_Å3_per_atom": 24.12, "magnetic_order": "none", "formation_energy_with_spin_orbit_eV_per_atom": -1.578, "band_gap_with_spin_orbit_eV": 0.58, "least_direct_gap_with_spin_orbit_eV": 0.58, "dimensions_of_bonding": 3, "is_polar": false, "nearest_neighbours_Å": {"Au–Se": 2.6, "Sc–Se": 2.72, "Sr–Se": 3.1}, "neighbours": {"Sr": "8 Se (6 at 3.10 to 3.19 and 2 at 3.61 to 3.78 Å) and 3 Au (1 at 3.42 and 2 at 3.79 Å)", "Au": "4 Se (1 at 2.60, 2 at 2.64 and 1 at 3.09 Å), 2 Au at 2.88 Å and 2 Sc at 3.19 Å", "Sc": "6 Se at 2.72 to 2.78 Å and 2 Au at 3.19 Å [ScSe₆ octahedron, angles 82 to 103°]", "Se1": "3 Sc (1 at 2.72 and 2 at 2.76 Å) and 2 Sr at 3.10 Å", "Se2": "1 Au at 2.60 Å, 2 Sc at 2.78 Å and 3 Sr (2 at 3.18 and 1 at 3.61 Å)", "Se3": "3 Au (2 at 2.64 and 1 at 3.09 Å), 1 Sc at 2.74 Å and 3 Sr (2 at 3.19 and 1 at 3.78 Å)"}, "lowest_mixture_of_other_formulas": [{"formula": "SrSc2Se4", "space_group": "Pnma", "share_of_atoms": 0.583, "formation_energy_eV_per_atom": -2.106, "structure_is_by_analogy": true}, {"formula": "AuSe", "space_group": "C2/m", "share_of_atoms": 0.167, "formation_energy_eV_per_atom": -0.132, "structure_is_from": "the Materials Project"}, {"formula": "SrSe", "space_group": "Fm-3m", "share_of_atoms": 0.167, "formation_energy_eV_per_atom": -2.376, "structure_is_from": "the Materials Project"}, {"formula": "Au", "share_of_atoms": 0.083}], "energy_above_that_mixture_meV_per_atom": 65}, "notes_on_the_results": {"notes": ["DFT reaches this structure both by itself and after a learned potential has taken the relaxation's first steps. No distortion of lower symmetry was looked for, except any that an order of spins or orbitals brings, so the crystal may be unstable against one.", "With a gap as narrow as this crystal's, r²SCAN can put the wrong valley lowest, as it does in Ge.", "Through its 8 Se, Sr shares faces with 2 Sr and 1 Sc, edges with 4 Sr, 3 Au and 3 Sc, and corners with 6 Au and 6 Sc. Through its 4 Se, Au shares edges with 3 Sr, 2 Au and 2 Sc, and corners with 6 Sr, 2 Au (Au–Se–Au 99°) and 1 Sc. Through its 6 Se, Sc shares a face with 1 Sr, edges with 3 Sr, 2 Au and 4 Sc, and corners with 6 Sr and 1 Au.", "The formation energy is relative to fcc Sr (ferromagnetic in r²SCAN, unlike the real metal; the moments lower that metal by about 8 meV per Sr atom), fcc Au, hcp Sc (ferromagnetic in r²SCAN, unlike the real metal; the moments lower that metal by about 40 meV per Sc atom) and trigonal Se.", "No moments survive from a start with parallel spins.", "The band gap is direct, at Γ.", "At its size, the gap in r²SCAN is typically 20 to 40% too narrow, by our tests, and can be under half the real one."]}, "run_times": {"relaxation_and_ground_state": ["The learned potential PET-MAD, first guess at the structure, which DFT may not use (24 atoms): 13 s on 4 vCPUs (Intel Xeon).", "r²SCAN single point, 3 runs (24 atoms, 20 k-points): from 35 s to 45 s (spin-polarised) on 4 vCPUs (Intel Xeon), summing to 2.1 min.", "r²SCAN single point, 3 runs (24 atoms): from 17 s (72 k-points) to 23 s (96 k-points) on 16 vCPUs (Intel Xeon), summing to 60 s.", "r²SCAN relaxation, 2 runs (24 atoms): 11 s (20 k-points, 5 steps) and 27 s (40 k-points, 7 steps) on 16 vCPUs (Intel Xeon).", "r²SCAN single point with band energies, 2 runs (24 atoms, 48 k-points): 15 s (bands at 4 k-points) and 32 s (bands at 64 k-points) on 16 vCPUs (Intel Xeon).", "r²SCAN+SOC single point with band energies (24 atoms, 20 k-points, bands at 10 k-points): 42 s on 16 vCPUs (Intel Xeon).", "Together these used 59 vCPU-minutes."]}}